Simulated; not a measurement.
{"formula": "Bi2OF4", "space_group": "C2/c", "property": "relaxed structure and formation energy", "method": {"name": "r²SCAN", "program": "dft", "known_error": "On layered and molecular crystals in our tests, it missed measured formation enthalpies by 0.09 eV per atom on average, and without dispersion forces made volumes 4% too large. Its competing phases and elements may have used one too. Put on one zero, their energies agreed within 0.13 meV per atom in nine of ten, but about one magnetic run in fifty ended in another state."}, "notes": ["The values with spin–orbit coupling rest on a further run, with no atom moved. All the others leave it out. In our tests on four compounds of Pb, formation energies lay 0.12 eV per atom below measured enthalpies on average without the coupling, and 0.03 below with it.", "The hull is built from a list of measured and predicted phases of these elements, in the same method. Most of those were relaxed by a learned potential and then loosely by DFT, which in a few left the potential's cell as it was.", "Without spin–orbit coupling, which lowers free atoms of Tl, Pb, Bi and Po, the cohesive energy is too high.", "A label such as F1 counts that element's sites, in the structure's order.", "The formation energy is relative to rhombohedral Bi, O₂ molecules and F₂ molecules.", "With spin–orbit coupling a gap in r²SCAN is usually too narrow, so it needn't be nearer the real one than the gap without."], "caution": "Some of these results are doubtful; see the notes after them.", "structure": {"cell": {"a": 13.236, "b": 5.98, "c": 5.488, "beta": 115.07}, "sites": [["Bi", "8f", 0.1086, 0.2186, 0.1437], ["O", "4e", 0, 0.9817, 0.25], ["F", "8f", 0.0765, 0.3597, 0.5109], ["F", "8f", 0.2246, -0.013, 1.0075]], "relaxed_in": "r²SCAN", "before_relaxation": {"source": "a calculated one from the Materials Project", "space_group": "C2/c", "cell": {"a": 12.916, "b": 5.732, "c": 5.626, "beta": 104.33}, "sites": [["Bi", "8f", 0.1055, 0.2173, 0.0885], ["O", "4e", 0, 0.968, 0.25], ["F", "8f", 0.0767, 0.3704, 0.4612], ["F", "8f", 0.2149, 0.0507, 0.8432]]}}, "values": {"formation_energy_eV_per_atom": -2.34, "energy_above_hull_meV_per_atom": 0, "cohesive_energy_eV_per_atom": 3.9, "band_gap_eV": 4.88, "gap_is_direct": false, "least_direct_gap_eV": 4.99, "density_g_per_cm3": 8.61, "volume_Å3_per_atom": 14.05, "magnetic_order": "none", "formation_energy_with_spin_orbit_eV_per_atom": -2.182, "band_gap_with_spin_orbit_eV": 4.13, "least_direct_gap_with_spin_orbit_eV": 4.16, "dimensions_of_bonding": 2, "is_polar": false, "nearest_neighbours_Å": {"Bi–O": 2.26, "Bi–F": 2.29}, "neighbours": {"Bi": "2 O at 2.26 and 2.35 Å and 6 F at 2.29 to 2.74 Å [1 more F at 3.20 Å]", "O": "4 Bi (2 at 2.26 and 2 at 2.35 Å)", "F1": "3 Bi (2 at 2.38 and 1 at 2.61 Å)", "F2": "3 Bi (1 at 2.29, 1 at 2.41 and 1 at 2.74 Å, the nearest two 107° apart)"}, "shortest_distances_of_other_pairs_Å": {"Bi–Bi": 3.53}, "lowest_mixture_of_other_formulas": [{"formula": "Bi7O5F11", "space_group": "C2", "share_of_atoms": 0.657, "formation_energy_eV_per_atom": -2.198, "structure_is_from": "the Materials Project"}, {"formula": "BiF3", "space_group": "Pnma", "share_of_atoms": 0.343, "formation_energy_eV_per_atom": -2.612, "structure_is_from": "the Materials Project"}], "energy_above_that_mixture_meV_per_atom": 0}, "notes_on_the_results": {"notes": ["DFT reaches this structure both by itself and after a learned potential has taken the relaxation's first steps. No distortion of lower symmetry was looked for, except any that an order of spins or orbitals brings, so the crystal may be unstable against one.", "The crystal's relaxation moved far from the starting structure.", "Through its 2 O and 6 F, Bi shares a face with 1 Bi, edges with 5 Bi, and corners with 5 Bi.", "The strongest bonds, judged by their lengths, form layers, and the shortest contact between those is Bi–F at 2.74 Å. The longer bonds between the layers would make it count as three-dimensional if all were about 0.1 Å shorter, so calling it layered says little about how firmly the layers hold.", "No moments survive from a start with parallel spins.", "The band gap is indirect, from the zone-boundary point k = (0.5, 0.5, 0) to a point near k = (1, 0.2, 0). The least direct gap lies at a point near k = (1, 0.33, 0). Here k is in the reciprocal axes of the conventional cell.", "Without spin–orbit coupling, a wide gap in r²SCAN of an oxide of Bi is typically within about 10% of the measured edge of absorption."]}, "run_times": {"relaxation_and_ground_state": ["r²SCAN single point, 2 runs (14 atoms, 48 k-points, spin-polarised): 3 s each on one H100 GPU.", "r²SCAN single point (14 atoms, 32 k-points): 5 s on 4 vCPUs (Intel Xeon 6975P-C).", "r²SCAN relaxation, 3 runs (14 atoms): from 3 s (32 k-points, 5 steps) to 4 s (32 k-points, 10 steps) on one H100 GPU, summing to 11 s.", "r²SCAN relaxation (14 atoms, 200 k-points, 2 steps): 23 s on 4 vCPUs (Intel Xeon 6975P-C).", "r²SCAN single point with band energies, 3 runs (14 atoms, 48 k-points): from 5 s (bands at 15 k-points) to 10 s (bands at 80 k-points) on 4 vCPUs, summing to 22 s.", "r²SCAN+SOC single point with band energies (14 atoms, 32 k-points, bands at 14 k-points): 14 s on 4 vCPUs (Intel Xeon 6975P-C).", "r²SCAN+SOC single point with band energies (14 atoms, 32 k-points, with a search for the band edges over many further k-points): 14 s on 16 vCPUs (AMD EPYC).", "Together these used 8.0 vCPU-minutes and 16 s of an H100."]}}